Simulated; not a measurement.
{"formula": "Cs2AmO4", "space_group": "I4/mmm", "property": "Bader charges", "method": {"name": "r²SCAN, with Bader's analysis of the density", "program": "our DFT code", "known_error": "In our tests on over 100 crystals, our DFT code's and VASP's mean charges of an element differed by 0.01 e in the median, and by about 0.3 e at most, in perchlorates, where our DFT code's match a calculation with all the electrons."}, "notes": ["Sites are numbered by element in the order of the structure's list, and are given only where an element's atoms differ by 0.05 e or more.", "A Bader charge is not an oxidation state: in a salt it's usually smaller, and in an alloy it also counts how the atoms share the space.", "Our own script averages the atoms' charges, and gives any maximum of the density on a bond between two like atoms of a non-metal or metalloid to those atoms.", "The values leave out spin–orbit coupling.", "The remaining notes are on the crystal's structure and ground state.", "Rough estimates, from structures that learned potentials relaxed, put some other structures of this formula higher, and DFT didn't calculate them.", "Nearly all the compounds of Am from which the hull is built are copies of like elements' compounds, so a missing competing phase is likelier than usual.", "A partly filled 5f shell has several states in r²SCAN, and a calculation can end in one that is up to 0.1 eV per atom above the lowest, with another gap and another ranking of the magnetic orders. In our tests against measurement, r²SCAN bound trivalent americium too weakly, by about 0.8 eV for each Am atom, and tetravalent by 0.4. So it can make americium divalent where it really isn't.", "r²SCAN puts the filled 5f levels of americium too high and the empty ones too low, so the real gap may be much wider than r²SCAN's, as it was by 1.5 to 2 eV in our tests of three dioxides.", "r²SCAN can choose the wrong magnetic order, or give one to a crystal that really has none."], "caution": "The crystal's structure or ground state is in some doubt; see the notes after the results.", "values": {"mean_charges_e": {"Cs": 0.85, "Am": 2.52, "O": -1.06}, "charges_of_unlike_sites_e": {"O1": -1.16, "O2": -0.96}, "mean_basin_volumes_Å3": {"Cs": 34.5, "Am": 13.7, "O": 15.1}}, "structure": {"cell": {"a": 4.406, "c": 14.743}, "sites": [["Cs", "4e", 0, 0, 0.3496], ["Am", "2a", 0, 0, 0], ["O", "4c", 0, 0.5, 0], ["O", "4e", 0, 0, 0.1269]], "relaxed_in": "r²SCAN", "starting_structure": "a guess, made by putting other elements into another crystal's structure, with its cell estimated from like compounds, by learned potentials and a fit to DFT's volumes"}, "ground_state": {"method": "r²SCAN", "program": "our DFT code", "energy_above_hull_meV_per_atom": 0, "magnetic_order": "antiferromagnetic"}, "notes_on_the_results": {"notes": ["The remaining notes are on the crystal's structure and ground state.", "The ground state's moments on americium are the spins alone, without the orbital moments that spin–orbit coupling brings. The real moments on americium, and their order, may be quite different, or they may vanish."]}, "run_times": {"this_property": ["Our DFT code, r²SCAN single point with Bader charges (14 atoms, 144 k-points, spin-polarised): 25 s on 16 vCPUs (Intel Xeon)."]}}